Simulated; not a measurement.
{"formula": "Ba2Fe2O5", "space_group": "P4/mmm", "property": "band gap", "method": {"name": "HSE06, without phonons or spin–orbit coupling", "program": "dft", "known_error": "In our tests on 44 magnetic insulators of 3d metals, HSE06 missed the measured gap, mostly an edge of absorption, by 0.7 eV on average, and was usually too wide."}, "notes": ["Whether the gap is direct is judged in the zone of the magnetic cell, which is twice as large as the crystal's primitive cell and folds its bands.", "The remaining notes are on the crystal's structure and ground state.", "r²SCAN+U can choose the wrong magnetic order, or give one to a crystal that really has none."], "caution": "The crystal's structure or ground state is in some doubt; see the notes after the results.", "values": {"band_gap_eV": 2.45, "gap_type": "indirect", "least_direct_gap_eV": 2.57, "sizes_of_the_largest_moments_within_atomic_spheres_μB": {"Fe": 3.79}}, "measured": ["Measured on BaFeO2.5 (monoclinic vacancy-ordered perovskite, P21/c): ordered moment 3.8 μB (for Fe, 300 K, neutron powder diffraction).", "Measured on BaFeO2.5 (monoclinic vacancy-ordered perovskite, P21/c): ordered moment 4.2 μB (for Fe, 300 K, neutron powder diffraction)."], "structure": {"cell": {"a": 3.983, "c": 8.133}, "sites": [["Ba", "1a", 0, 0, 0], ["Ba", "1b", 0, 0, 0.5], ["Fe", "2h", 0.5, 0.5, 0.2322], ["O", "1c", 0.5, 0.5, 0], ["O", "4i", 0, 0.5, 0.2706]], "relaxed_in": "r²SCAN+U (U = 2.5 eV on Fe)", "starting_structure": "a calculated one from the Materials Project"}, "ground_state": {"method": "r²SCAN+U", "program": "dft", "energy_above_hull_meV_per_atom": 44, "band_gap_eV": 1.51, "magnetic_order": "antiferromagnetic"}, "notes_on_the_results": {"notes": ["The remaining notes are on the crystal's structure and ground state.", "The crystal lies 44 meV per atom above another structure of this formula, one from the Materials Project in space group P2_1/c."]}, "run_times": {"this_property": ["HSE06 single point with band energies (18 atoms, 32 k-points, bands at 1 k-point, spin-polarised): 25 s on 16 vCPUs (AMD EPYC)."]}}